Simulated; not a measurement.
{"formula": "Cs2KCo(CN)6", "space_group": "P2_1/c", "property": "effective masses", "method": {"name": "r²SCAN without spin–orbit coupling or phonons, as the bare bands' conductivity masses, averaged over each edge's carriers at 300 K", "program": "The DFT code and BoltzTraP2 26.3.1"}, "notes": ["A carrier's mass is the harmonic mean over directions.", "The distance to the next band is the least at one k-point, among the states within 0.1 eV of the edge.", "A density-of-states mass gives the effective density of states at 300 K, and can lie under the conductivity mass where a band isn't parabolic.", "Values are capped at 50 mₑ. A heavier mass is only rough, and the interpolation's noise can make it far too light.", "Coordinates of k are in the reciprocal axes of the conventional cell.", "The remaining notes are on the crystal's structure and ground state.", "The gap in r²SCAN is typically 20 to 30% too narrow, by our tests.", "r²SCAN puts the magnetic metals Cr, Fe and Co too low in energy beside many of their compounds, so this crystal's energy above the hull may be too high."], "caution": "Some of these results are doubtful; see the notes after them.", "values": {"electron_mass_mₑ": "over 50", "electron_masses_by_direction_mₑ": {"at 6° from a": 37, "along b": "over 50", "at 6° from the normal to the ab plane": "over 50"}, "electron_density_of_states_mass_mₑ": 22, "effective_density_of_conduction_states_at_300_K_per_cm3": 2.5e+21, "conduction_bottom_at": "zone-boundary point k = (0.5, 0.5, −0.5)", "distance_to_the_next_conduction_band_eV": 0.0, "hole_mass_mₑ": 46, "hole_masses_by_direction_mₑ": {"at 3° from the normal to the bc plane": 40, "along b": 48, "at 3° from c": 50}, "hole_density_of_states_mass_mₑ": 26, "effective_density_of_valence_states_at_300_K_per_cm3": 3.3e+21, "valence_top_at": "zone-boundary point k = (0.5, 0.5, −0.5)", "distance_to_the_next_valence_band_eV": 0.0}, "structure": {"cell": {"a": 7.655, "b": 8.116, "c": 13.365, "beta": 124.32}, "sites": [["Cs", "4e", 0.2251, 0.0698, 0.7482], ["K", "2a", 0, 0, 0], ["Co", "2d", 0.5, 0, 0.5], ["C", "4e", 0.2693, 0.1263, 0.4686], ["C", "4e", 0.3362, 0.6918, 0.9597], ["C", "4e", 0.4099, 0.0225, 0.3382], ["N", "4e", 0.1236, 0.2035, 0.4469], ["N", "4e", 0.2325, 0.6903, 0.4335], ["N", "4e", 0.355, 0.0398, 0.2381]], "relaxed_in": "r²SCAN", "starting_structure": "a calculated one from the Materials Project"}, "ground_state": {"method": "r²SCAN", "program": "dft", "energy_above_hull_meV_per_atom": 25, "magnetic_order": "none"}, "notes_on_the_results": {"notes": ["Electrons, whose edge lies at the zone-boundary point k = (0.5, 0.5, −0.5): 37.2 mₑ at 6° from a, 60 along b and 130 at 6° from the normal to the ab plane, with a harmonic mean of 58. Their density-of-states mass, with all bands and valleys, is 21.7 mₑ. Two bands meet at the edge.", "Two bands meet at the valence top.", "The interpolation failed our checks on a uniform k-mesh of 90 points, so these masses are from one of 240, with any finer points near the band edges."], "on_the_method": {"known_error": "We have no test on bands as narrow as its electrons' and holes', whose masses depend strongly on the functional, and whose real carriers often hop as small polarons."}}, "run_times": {"this_property": ["r²SCAN single point with band energies, 9 runs (32 atoms, 18 k-points): from 13 s (bands at 25 k-points) to 68 s (bands at 320 k-points) on 16 vCPUs (AMD EPYC), summing to 6.4 min.", "BoltzTraP2, band interpolation and Boltzmann transport, 2 runs (32 atoms, 10 bands): 3 s (48 irreducible k-points) and 5 s (382 irreducible k-points) on 4 vCPUs (Intel Xeon).", "Together these used 1.7 vCPU-hours."]}}